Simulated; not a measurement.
{"formula": "Pb2Nb2O3(SeO3)4", "space_group": "C2/c", "property": "orbital make-up of the electronic states", "method": {"name": "r²SCAN, with Löwdin's projections of the states", "program": "our DFT code", "known_error": "In our tests on 61 crystals, our DFT code and VASP agreed within 0.05 eV on a centre and 1 point on a share nine times in ten, but another choice of orbitals often changes a share by 10 to 60% of itself, and typically moves a centre by 0.1 eV, or by 0.3 for an early metal's d and 0.7 for a metal's p."}, "notes": ["Our DFT code projects the states on free atoms' orbitals, made orthogonal by Löwdin's method, and our own script averages over energy, so counts and shares are approximate.", "A shell's centre is the mean energy of the middle 80% of its filled states, over all its element's atoms, and its marks are the means around their 10% and 90% points. Its count includes its share of the bonds, so a formally empty shell has one too.", "What a shell has below the lowest energy that is counted, as in the 2s bands of N, O and F, is left out, so its count can be short.", "Energies are from the valence-band top, and states are counted down to −12 eV, or −17 for Pb 6s. A shell may have gaps between its marks, so its centre is a mean and needn't be a level. Weight in a distant band can pull a mark far out, and the centre too.", "The shares of the highest filled and the lowest empty state are means over any states that are degenerate with them. Those within 0.3 eV can differ, since a flatter band nearby can outweigh that state.", "The rest of the states lies in shells that aren't named, such as most elements' outer s, or in no orbital, as between the atoms. Most metals' empty p shells aren't projected on, so their neighbours' counts and shares take in part of that weight.", "These states are calculated without spin–orbit coupling, which would split Pb 6p and Se 4p.", "The remaining notes are on the crystal's structure and ground state.", "In a wide-gap oxide of Ti, V, Nb, Ta, Mo or W, the gap in r²SCAN is typically 0 to 15% below the measured edge of absorption, by our tests."], "structure": {"cell": {"a": 26.686, "b": 7.062, "c": 7.706, "beta": 94.37}, "sites": [["Pb", "8f", 0.2033, 0.1111, 0.3125], ["Nb", "8f", 0.071, 0.492, 0.2385], ["Se", "8f", 0.0797, 0.0754, 0.5147], ["Se", "8f", 0.1888, 0.3911, 0.9384], ["O", "4e", 0, 0.4974, 0.25], ["O", "8f", 0.0747, 0.2286, 0.6891], ["O", "8f", 0.0754, 0.2236, 0.3363], ["O", "8f", 0.0753, 0.4259, 0.0149], ["O", "8f", 0.1407, 0.0221, 0.5307], ["O", "8f", 0.1485, 0.4957, 0.2866], ["O", "8f", 0.217, 0.2343, 0.813], ["O", "8f", 0.2339, 0.4373, 0.4515]], "relaxed_in": "r²SCAN", "starting_structure": "a measured one from the Crystallography Open Database"}, "values": {"filled_shells": {"Pb 6s": {"electrons_per_atom": 1.9, "centre_eV": -5.03, "lower_mark_eV": -7.3, "upper_mark_eV": -0.3}, "Pb 6p": {"electrons_per_atom": 0.9, "centre_eV": -3.25, "lower_mark_eV": -7.0, "upper_mark_eV": -0.9}, "Nb 4d": {"electrons_per_atom": 2.5, "centre_eV": -3.96, "lower_mark_eV": -6.5, "upper_mark_eV": -2.1}, "Se 4p": {"electrons_per_atom": 2.1, "centre_eV": -4.96, "lower_mark_eV": -6.9, "upper_mark_eV": -1.4}, "O 2p": {"electrons_per_atom": 4.8, "centre_eV": -2.82, "lower_mark_eV": -6.2, "upper_mark_eV": -0.9}}, "shares_within_0.3_eV_of_the_valence_band_top_percent": {"O 2p": 67, "Pb 6s": 17, "Se 4p": 6, "Pb 6p": 2, "the rest": 8}, "shares_within_0.3_eV_of_the_conduction_band_bottom_percent": {"Nb 4d": 74, "O 2p": 17, "Se 4p": 3, "Pb 6p": 2, "the rest": 4}, "shares_of_the_highest_filled_state_percent": {"O 2p": 68, "Pb 6s": 18, "Se 4p": 5, "Pb 6p": 2, "the rest": 7}, "shares_of_the_lowest_empty_state_percent": {"Nb 4d": 68, "O 2p": 16, "Se 4p": 6, "Pb 6p": 4, "the rest": 6}}, "ground_state": {"method": "r²SCAN", "program": "our DFT code", "energy_above_hull_meV_per_atom": 0, "magnetic_order": "none"}, "run_times": {"this_property": ["Our DFT code, r²SCAN single point with density of states (46 atoms, 4×4×4 k-mesh, 8×8×8 k-mesh for the density of states): 4.6 min on 16 vCPUs (AMD EPYC)."]}}